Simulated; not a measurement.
{"formula": "KAlH4", "space_group": "Pnma", "property": "large polarons", "method": {"name": "r²SCAN, by Fröhlich's model and Feynman's solution of it, from the band masses, the Born charges and the vibrations at Γ", "program": "dft", "known_error": "In our tests on six simple semiconductors and halides, the electrons' coupling lay within 20% of the value that follows from measurements in five (listed by Devreese, arXiv:cond-mat/0004497) and was half of it in CuCl (whose measured phonon we took from memory), and holes, edges of d or f bands and compounds of Pb, Bi or Po weren't tested."}, "notes": ["Masses are in electron masses, at the polar phonons' energy from each band edge, and α is the Fröhlich coupling. The model leaves out short-range forces, which can trap a carrier whatever its α.", "Here k is in the reciprocal vectors of the cell that is given.", "The remaining notes are on the crystal's structure and ground state.", "The gap in r²SCAN is typically 20 to 30% too narrow, by our tests."], "structure": {"cell": {"a": 8.788, "b": 5.701, "c": 7.268}, "sites": [["K", "4c", 0.1769, 0.25, 0.1636], ["Al", "4c", 0.0687, 0.25, 0.6811], ["H", "4c", 0.2129, 0.25, 0.5417], ["H", "4c", 0.4076, 0.25, 0.9272], ["H", "8d", 0.0802, 0.0198, 0.8127]], "relaxed_in": "r²SCAN", "starting_structure": "a calculated one from the Materials Project"}, "values": {"electron_frohlich_coupling": 4.23, "electron_polaron_binding_meV": 205, "electron_polaron_mass_m_e": 2.2, "hole_frohlich_coupling": null, "hole_polaron_binding_meV": null, "hole_polaron_mass_m_e": null, "mean_longitudinal_polar_phonon_meV": 45}, "ground_state": {"method": "r²SCAN", "program": "dft", "energy_above_hull_meV_per_atom": 0, "magnetic_order": "none"}, "notes_on_the_results": {"notes": ["ε∞ is 2.59 and ε₀ is 7.55, and 1/ε∞ − 1/ε₀, as a mean over directions, is 0.252. The longitudinal polar modes that screen most lie between 16 and 111 meV. One mean stands for them only roughly.", "Electrons, at Γ: the conductivity mass is 0.75, and α uses ⟨√m⟩² = 0.76. Summed over the polar modes, α is 4.23, and with a mean phonon of 45 meV the length √(ħ/2mω) is 10.5 Å. The polaron is bound by 205 meV, and its mass is 2.2.", "Holes, at a point near k = (0, 0.37, 0.4): the conductivity mass is 1.9, and α uses ⟨√m⟩² = 2.0. Summed over the polar modes, α is 6.93, and with a mean phonon of 45 meV the length √(ħ/2mω) is 6.4 Å. The polaron is bound by 364 meV, and its mass is 34. The polaron's binding and mass are unsure, since so strongly coupled a carrier may well trap itself and hop, which a large polaron's model doesn't describe. None of these numbers for the holes counts as a value, since in r²SCAN another valley at Γ, or a flat stretch of the band, lies within 0.05 eV of their edge, and the model leaves that out."]}, "run_times": {"this_property": ["r²SCAN DFPT Γ-point phonons, permittivity and Born charges with their ground state (24 atoms, 24 k-points, further k-points of its own for the field's response): 24 s on 16 vCPUs (Intel Xeon).", "r²SCAN single point with band energies, 2 runs (24 atoms, 24 k-points): 8 s (bands at 56 k-points) and 13 s (bands at 204 k-points) on 16 vCPUs (Intel Xeon).", "r²SCAN single point with band energies, 5 runs (24 atoms, 24 k-points): from 12 s (bands at 4 k-points) to 16 s (bands at 6 k-points) on 4 vCPUs (Intel Xeon), summing to 70 s.", "Together these used 17 vCPU-minutes."]}}